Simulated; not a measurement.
{"formula": "Ba12InSi5", "space_group": "Immm", "property": "magnetic ground state among collinear orders", "method": {"name": "r²SCAN", "program": "dft", "known_error": "On metals with no moment on V to Ni or in an f shell in our tests, it told rightly whether a magnet has a net moment or is an antiferromagnet in 4 of 7, gave moments to 7 of 18 that have no magnetic order, and made weak magnets' moments several times too large. Its competing phases and elements may have used any of our builds. Put on one zero, their energies agreed within 0.13 meV per atom in nine of ten, but about one magnetic run in fifty ended in another state."}, "notes": ["The moments are spins alone, and a site's is that within a sphere whose radius is about 0.4 of its atom's shortest bond.", "A label such as Ba3 counts that element's sites, in the structure's order."], "caution": "Some of these results are doubtful; see the notes after them.", "values": {"magnetic_order": "ferromagnetic", "kind_of_order_is_decided_in_this_method": false, "net_moment_μB_per_formula_unit": 0.93, "magnetisation_T": 0.015, "site_moments_μB": {"Ba3": [0.05, -0.05], "In": 0.28}, "spin_polarisation_at_fermi_level_percent": -65, "list_of_orders_from_another_structure_or_filling": [{"order": "spins opposed in half of the In–In pairs at 9.89 Å (0.5 μB on In)", "energy_meV_per_magnetic_atom": -153}, {"order": "parallel spins (0.4 μB on In)", "energy_meV_per_magnetic_atom": 0}, {"order": "spins opposed in all of the In–In pairs at 9.89 Å (0.5 μB on In)", "energy_meV_per_magnetic_atom": 202}, {"order": "no moments", "energy_meV_per_magnetic_atom": 271}]}, "structure": {"cell": {"a": 10.976, "b": 11.533, "c": 11.803}, "sites": [["Ba", "8l", 0, 0.2008, 0.2825], ["Ba", "8m", 0.3022, 0, 0.1756], ["Ba", "8n", 0.2161, 0.3232, 0], ["In", "2a", 0, 0, 0], ["Si", "2c", 0.5, 0.5, 0], ["Si", "4h", 0, 0.3896, 0.5], ["Si", "4j", 0.5, 0, 0.3959]], "relaxed_in": "r²SCAN", "starting_structure": "a calculated one from the Alexandria database"}, "ground_state": {"method": "r²SCAN", "program": "dft", "energy_above_hull_meV_per_atom": 60}, "notes_on_the_results": {"notes": ["Opposed spins lay about as low or lower in the rougher runs, and that order may not have been relaxed in the structure by which parallel spins then gained, so the kind of order isn't decided.", "By their coarse meshes of k-points, the list's energies can be several meV off.", "The polarisation is averaged over about 0.1 eV, and is negative since it favours the minority spin.", "DFT often gives a metal weak moments that the real one lacks, so this one's may not be real.", "This is the lowest state found from four collinear starts. The list's distances and energies, per In, are from rougher runs with fewer k-points, on the structure to which parallel spins first relaxed. With the two compared states relaxed and with the full k-points, the best other state lies 215 meV per In higher. Most of the moment lies outside the spheres of the atoms that count as magnetic, so these energies aren't couplings between those atoms' spins.", "Parallel spins gain 387 meV per In by a distortion that changes the crystal's symmetry, to which an opposed order led, and the comparison allows for that.", "A distortion to a lower symmetry shifts atoms by up to 0.01 Å, which is averaged out in the structure that is given.", "The list is from before parallel spins gained 387 meV per In, so its differences hold much of that gain, and aren't couplings of the spins.", "The majority spin has a gap of 0.15 eV, with the Fermi level within 0.05 eV of its lower edge."]}}